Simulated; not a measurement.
{"formula": "CsS3", "space_group": "P-1", "property": "Seebeck coefficient against doping and temperature", "of": {"carriers": "holes"}, "method": {"name": "Boltzmann equation at a constant relaxation time, on r²SCAN's bands with spin–orbit coupling and without rVV10", "program": "The DFT code and BoltzTraP2 26.3.1", "known_error": "In our only tests with gaps over 1 eV in r²SCAN, on three oxides and TiCoSb, whose gaps reach 2.2 eV, it fell short of all 14 measured coefficients, typically by a third. Our checks add no k-points between the lines that a note describes, so a value can occasionally be off by several times what they show, above all where many bands cross near an edge, as in a supercell."}, "notes": ["Each mass is that of one parabolic band with as many holes and the same conductivity or Seebeck coefficient.", "The values without an axis are for grains of all orientations side by side. In so low a symmetry the axes are the conductivity's principal ones, which are found anew at each doping and temperature.", "While one sign of carrier conducts, the coefficient depends on how the relaxation time changes with energy, and not on its length. The second set of values has scattering in proportion to the density of states, which in doped crystals missed measurements by more, nearly always falling short, and sometimes had the wrong sign.", "The highest power factor is sought among the dopings of 10¹⁷ to 10²¹ per cm³ that give the coefficient the carriers' own sign, and leave the Fermi level within 0.5 eV of the gap.", "Doping only moves the Fermi level in the static crystal's bands, which is crude at 10²¹ per cm³. Phonon drag and polarons are left out, and whether the crystal can be so doped or so heated isn't calculated.", "The remaining notes are on the crystal's structure and ground state.", "The gap in r²SCAN+rVV10 is typically 20 to 30% too narrow, by our tests."], "values": {"net_doping_per_cm3": [1e+18, 1e+19, 1e+20, 1e+21], "seebeck_coefficient_microvolt_per_K": {"300 K": [634, 436, 238, 51], "600 K": [693, 495, 297, 102], "900 K": [731, 532, 334, 138]}, "seebeck_coefficient_with_scattering_by_density_of_states_microvolt_per_K": {"300 K": [605, 406, 210, 17], "600 K": [663, 465, 266, 67], "900 K": [701, 503, 304, 106]}, "seebeck_coefficient_by_axis_microvolt_per_K": {"best conducting": {"300 K": [633, 434, 238, 56], "600 K": [698, 499, 301, 111], "900 K": [737, 539, 341, 147]}, "second": {"300 K": [631, 433, 235, 42], "600 K": [683, 485, 286, 86], "900 K": [717, 519, 320, 121]}, "third": {"300 K": [643, 444, 247, 47], "600 K": [695, 496, 298, 97], "900 K": [727, 529, 331, 132]}}, "conductivity_over_relaxation_time_1e18_per_ohm_m_s": {"300 K": [0.0098, 0.098, 0.95, 6.6], "600 K": [0.0064, 0.064, 0.62, 4.5], "900 K": [0.0044, 0.043, 0.42, 3.4]}, "conductivity_over_relaxation_time_by_axis_1e18_per_ohm_m_s": {"best conducting": {"300 K": [0.017, 0.17, 1.6, 11], "600 K": [0.011, 0.11, 1.1, 8.1], "900 K": [0.0078, 0.078, 0.76, 6.2]}, "second": {"300 K": [0.008, 0.08, 0.78, 5.1], "600 K": [0.005, 0.05, 0.48, 3.3], "900 K": [0.0032, 0.032, 0.31, 2.3]}, "third": {"300 K": [0.0045, 0.045, 0.44, 3.2], "600 K": [0.003, 0.03, 0.3, 2.2], "900 K": [0.0021, 0.021, 0.2, 1.6]}}, "undoped_seebeck_coefficient_microvolt_per_K": {"900 K": -193}, "undoped_seebeck_coefficient_with_scattering_by_density_of_states_microvolt_per_K": {"900 K": -332}, "undoped_seebeck_coefficient_by_axis_microvolt_per_K": {"best conducting": {"900 K": -569}, "second": {"900 K": 365}, "third": {"900 K": null}}, "undoped_conductivity_over_relaxation_time_1e18_per_ohm_m_s": {"900 K": 8e-05}, "undoped_conductivity_over_relaxation_time_by_axis_1e18_per_ohm_m_s": {"best conducting": {"900 K": 0.00012}, "second": {"900 K": 7.3e-05}, "third": {"900 K": 4.3e-05}}, "undoped_carriers_of_each_sign_per_cm3": {"900 K": 7600000000000000.0}, "fermi_level_below_the_valence_band_top_eV": {"300 K": [-0.14, -0.08, -0.01, 0.09], "600 K": [-0.33, -0.21, -0.09, 0.06], "900 K": [-0.54, -0.36, -0.18, 0.02]}, "conductivity_mass_in_electron_masses": {"300 K": [2.9, 2.9, 3.0, 4.3], "600 K": [4.4, 4.4, 4.6, 6.2], "900 K": [6.5, 6.5, 6.6, 8.4]}, "seebeck_mass_in_electron_masses": {"300 K": [3.0, 3.0, 2.9, 1.7], "600 K": [2.4, 2.3, 2.3, 1.9], "900 K": [2.1, 2.1, 2.1, 1.8]}, "highest_power_factor_over_relaxation_time_1e10_W_per_m_K2_s": {"300 K": 6.0, "600 K": 7.1, "900 K": 7.4}, "doping_at_that_power_factor_per_cm3": {"300 K": 2e+20, "600 K": 3e+20, "900 K": 5e+20}, "seebeck_coefficient_at_that_power_factor_microvolt_per_K": {"300 K": 180, "600 K": 192, "900 K": 196}, "gap_of_these_bands_eV": 1.8}, "structure": {"cell": {"a": 4.598, "b": 9.148, "c": 11.563, "alpha": 85.32, "beta": 84.54, "gamma": 89.32}, "sites": [["Cs", "2i", 0.0491, 0.3292, 0.403], ["Cs", "2i", 0.1024, 0.6957, 0.1128], ["S", "2i", 0.2015, 0.0097, 0.7082], ["S", "2i", 0.3598, 0.213, 0.133], ["S", "2i", 0.3604, 0.9677, 0.8712], ["S", "2i", 0.4163, 0.6078, 0.8322], ["S", "2i", 0.4702, 0.3479, 0.6468], ["S", "2i", 0.495, 0.1365, 0.5994]], "relaxed_in": "r²SCAN+rVV10", "starting_structure": "a measured one from the Crystallography Open Database"}, "ground_state": {"method": "r²SCAN+rVV10", "program": "dft", "energy_above_hull_meV_per_atom": 0, "magnetic_order": "none"}, "notes_on_the_results": {"notes": ["The bands have a gap of 1.80 eV, against a gap of 1.80 eV without spin–orbit coupling.", "Within 0.3 eV of their top, the valence bands have maxima at the zone-boundary point k = (0.5, 0.5, 0) (one valley) and at a point near k = (−0.31, 0.31, 0.22) (2 valleys, 0.19 eV lower). Here k is in the reciprocal axes of the conventional cell. Valleys with a barrier of under 15 meV between them count as one. Where two bands cross, the interpolation can make the crossing look like a valley.", "The sums count the calculated bands' states within 1.2 eV of the band edges, with BoltzTraP2's limit on the Fermi function's argument (fd._FD_XMAX) set to 60. For the second set, our script finds the mean squared velocity at each energy in bins of 0.005 meV, on up to eight randomly shifted k-meshes.", "BoltzTraP2 interpolated the bands from 556 k-points that symmetry leaves distinct, and misses further points near the edges by about 1 meV. The crystal's lattice planes lie up to 11.5 Å apart, so each k-point near a band edge was put on a line of 12 across the zone, at right angles to those planes. As a check, the sums were repeated with lines of half as many, and with a Fourier series that is smoother from one line to the next, each time with other random shifts. That changes the given tables of Seebeck coefficients and conductivities by 3% or less, with a coefficient's size taken as at least 86 μV/K and at most 500. Any that it changes by over 5%, or doesn't give, is null, as is an axis's coefficient wherever its conductivity is. So is any mass or power factor that rests on one, or itself changes by over 10%, or whose best doping isn't settled.", "The undoped values hang on the gap, and the coefficient above all on the assumption that electrons and holes have the same relaxation time. At 900 K they hold only for a perfect crystal, since a real one's defects can outnumber so few carriers. At 300 and 600 K so few carriers cross the gap that they aren't given."]}, "run_times": {"this_property": ["r²SCAN single point (16 atoms, 20 k-points): 10 s on 4 vCPUs (AMD EPYC).", "r²SCAN single point (16 atoms, 84 k-points): 10 s on 16 vCPUs (AMD EPYC).", "r²SCAN single point with band energies, 2 runs (16 atoms, 20 k-points): 10 s (bands at 30 k-points) and 15 s (bands at 98 k-points) on 16 vCPUs (AMD EPYC).", "r²SCAN single point with band energies (16 atoms, 20 k-points, bands at 15 k-points): 15 s on 4 vCPUs (AMD EPYC).", "r²SCAN+SOC single point with band energies, 2 runs (16 atoms, 20 k-points): 29 s (bands at 43 k-points) and 1.9 min (bands at 191 k-points) on 16 vCPUs (AMD EPYC).", "r²SCAN+SOC single point with band energies, 2 runs (16 atoms, 20 k-points, bands at 184 k-points): 88 s to 3.2 min each on 16 vCPUs (Intel Xeon).", "BoltzTraP2, band interpolation and Boltzmann transport, 3 runs (16 atoms, 13 bands): from 7 s (280 irreducible k-points) to 13 s (556 irreducible k-points) on 4 vCPUs (AMD EPYC), summing to 30 s.", "BoltzTraP2, band interpolation and search for valleys (16 atoms, 13 bands, 194 irreducible k-points): 2 s on 4 vCPUs (AMD EPYC).", "Together these used 2.1 vCPU-hours."]}}